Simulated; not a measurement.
{"formula": "CaFeO2", "space_group": "P-42_1m", "property": "vacancy", "of": {"defect": "O vacancy", "charge": 0}, "method": {"name": "r²SCAN+U (U = 2.5 eV on Fe) supercell, relaxed in a fixed cell", "program": "dft", "known_error": ""}, "notes": ["It is in an antiferromagnetic supercell of 64 atoms that repeats every 10.3 Å.", "With a U, the energy of elemental O has a shift that is fitted to measured formation enthalpies.", "In the compound the chemical potential of O is at most its element's, and wherever it is lower, the vacancy costs less by as much.", "Only the neutral defect was calculated, though in a crystal with a gap a charged one may cost less.", "The remaining notes are on the crystal's structure and ground state.", "In our tests on oxides, the gap in r²SCAN with a U missed measured ones by 0.5 eV on average, and was about as often too wide as too narrow.", "r²SCAN+U can choose the wrong magnetic order, or give one to a crystal that really has none."], "caution": "The crystal's structure or ground state is in some doubt; see the notes after the results.", "values": {"formation_energy_with_its_atom_put_in_its_element_eV": 5.73, "element_as": "O₂'s fitted energy", "change_of_net_moment_muB": 0.0}, "structure": {"cell": {"a": 5.507, "c": 3.379}, "sites": [["Ca", "2c", 0, 0.5, 0.4164], ["Fe", "2a", 0, 0, 0], ["O", "4e", 0.222, 0.722, 0.8883]], "relaxed_in": "r²SCAN+U (U = 2.5 eV on Fe)", "starting_structure": "a calculated one from the Materials Project"}, "ground_state": {"method": "r²SCAN+U", "program": "dft", "energy_above_hull_meV_per_atom": 35, "magnetic_order": "antiferromagnetic"}, "notes_on_the_results": {"notes": ["Relaxing moves the nearest atoms: 2 Fe by under 0.01 Å; 1 Ca by 0.03 Å outwards.", "The crystal's gap in r²SCAN+U is 2.28 eV, and the vacancy leaves 2.0 electrons in it, about 1.1 eV above the valence band. Further filled levels lie up to about 0.2 eV above the valence band.", "Taken as a simple anion's, the vacancy frees two electrons. A U can hold them on single atoms, so relaxations were started with them on chosen atoms, and with none chosen. In the lowest, they go partly to 2 Fe at 2.0 Å from the empty site. The moment within those atoms' spheres is 3.0 μB, against 3.3 in the crystal. Every start ended in that state. Other placements may be lower.", "A learned potential (PET-OMat) gave DFT its first guess, and found no other low minimum by pushing the atoms around this vacancy.", "The remaining notes are on the crystal's structure and ground state.", "The lowest calculated mixture of competing phases rests on the fitted energy of Fe, with which that metal's compounds are usually off by 0.1 eV for each of its atoms, and seldom by over 0.3. Alloys and other metal-rich compounds of Fe are left out in r²SCAN+U, and one of them might lower the mixture."]}, "run_times": {"this_property": ["The learned potential PET-OMat, relaxations of a supercell with a vacancy (63 atoms, 1 defect position): 22 s on 16 vCPUs (AMD EPYC).", "r²SCAN+U relaxation in a fixed cell, 4 runs (2×2×2 k-mesh, spin-polarised): from 74 s (63 atoms, 5 steps) to 3.3 min (63 atoms, 6 steps) on 16 vCPUs, summing to 8.3 min.", "r²SCAN+U single point, 2 runs (16 atoms, spin-polarised): 15 s (32 k-points) and 19 s (108 k-points) on 4 vCPUs (Intel Xeon).", "r²SCAN+U single point (63 atoms, 3×3×3 k-mesh, spin-polarised): 91 s on 16 vCPUs (AMD EPYC).", "Together these used 2.8 vCPU-hours.", "Its runs, timed or not, include those on the perfect crystal, but not any shared ones behind its element's energy."]}}